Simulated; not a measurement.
{"formula": "SrBiMn2O6", "space_group": "I4mm", "property": "magnetic moments under pressure", "method": {"name": "r²SCAN+U (U = 1.7 eV on Mn), from cells of slightly less and more volume with the shape and atoms relaxed, at 0 K", "program": "dft", "known_error": "In our tests of r²SCAN on three strongly magnetic metals, the net moment's fall with pressure was within 12% of the measured one in two of them, but three times too small in YFe₂, and in 29 crystals whose d ln m/d ln V was 1 or more, another meta-GGA found no magnetic order in half, and typically differed by a factor of two in the rest."}, "notes": ["The values leave out spin–orbit coupling.", "The remaining notes are on the crystal's structure and ground state.", "r²SCAN+U can choose the wrong magnetic order, or give one to a crystal that really has none."], "caution": "Some of these results are doubtful; see the notes after them.", "values": {"log_moment_slope_with_log_volume": 0.46, "hydrostatic_bulk_modulus_GPa": 147}, "structure": {"cell": {"a": 5.478, "c": 7.802}, "sites": [["Sr", "2a", 0, 0, 0], ["Bi", "2a", 0, 0, 0.4554], ["Mn", "4b", 0, 0.5, 0.2566], ["O", "4b", 0, 0.5, 0.0129], ["O", "8c", 0.238, 0.238, 0.2738]], "relaxed_in": "r²SCAN+U (U = 1.7 eV on Mn)", "starting_structure": "a calculated one from the Materials Project"}, "ground_state": {"method": "r²SCAN+U", "program": "dft", "energy_above_hull_meV_per_atom": 18, "magnetic_order": "ferromagnetic"}, "notes_on_the_results": {"notes": ["With 2% less and more volume (steps of 0.02 in ln V), and the shape and atoms relaxed, in the same magnetic order, the pressure changes by +3.10 and −2.79 GPa, which is a bulk modulus of 147 GPa. Each 1% of volume changes a by 0.31% and c by 0.37%.", "The integral of the spin density's size, which is 0.79 μB per atom, changes by −0.90% when squeezed and by +0.96% when stretched, so d ln m/d ln V is 0.46. The net moment doesn't change.", "Its elastic constants didn't settle whether the structure is mechanically stable, and these results are for it with its symmetry kept.", "The remaining notes are on the crystal's structure and ground state.", "Another structure of this formula, one from the Materials Project in space group Cm, lies 7 meV per atom below the crystal.", "The crystal comes out as a metal with its U, which suits insulators: a U favours moments, and an order of charges or orbitals that would open a gap can be missed."]}, "run_times": {"this_property": ["r²SCAN+U relaxation in a fixed cell, 7 runs (10 atoms, 9×9×9 k-mesh, spin-polarised): from 16 s (1 step) to 34 s (4 steps) on 16 vCPUs, summing to 3.0 min."]}}